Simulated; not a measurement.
{"material": "Mo(110) on TaN-ended Ta₂N(−12−11) (ε-Fe₂N structure)", "family": "metal films on conducting carbides and nitrides", "design": {"metal": "Mo(110)", "substrate": "Ta2N(-12-11):TaN"}, "interface": "Mo(110) on TaN-ended Ta₂N(−12−11) (ε-Fe₂N structure)", "metal_structure": "bcc", "model": "A clean film on a clean face, at 0 K. It is strained to a common cell with at least six of its atoms to a layer, and never to a smaller one or a multiple of that, even where the two lattices match, so it usually meets the face at many different sites. The work of adhesion is the work to part them, or twice the metal's surface energy if that is less. The contact angle follows from it by the Young–Dupré equation.", "method": "r²SCAN+rVV10 with PAW at 450 eV, in the DFT code. The learned potential PET-MAD searched for the face's reconstruction and the film's placing, and DFT relaxed the lowest that it found, with the ceramic's lower half held and the film's outer layers rigid. There is no dipole correction. Each material's crystal and surface energy, and an insulator's band edges, were calculated once beforehand, and aren't among this design's timed runs.", "check_against_measurements": {"summary": "The work of adhesion was compared with published wetting, mostly read at second hand (Samsonov 1980, Xiao 1996, Nicholas 1998, Frage 2002, and others). Nearly all is of liquid drops, whose works were divided by 0.78, the median ratio of the liquids' measured tensions to the calculated surface energies. Only six pairs on these crystals were scored, too few for a verdict. Changes between Ag, Cu, Co and Ni on TiN were 0.89 J/m² off, against 1.68 for predicting none. The one change of substrate was 2.7 J/m² off, against a single doubtful angle for Co on ZrN, so the least change is supported only for a change of metal. On TiN and TiC, Ag, Cu, Co and Sn came out 0.5 to 1.2 J/m² too high. Pairs that reacted in the laboratory or were disputed were left out, though some are allowed here, such as Co on TiC. The angle was not scored, and the height is unchecked. Those six are all on the rock salt structure. Two that were found later, Cu on Mo₂C and Ag on Ti₂SnC, were missed by 0.1 and 0.2 J/m². The second was calculated to wet fully, so its value is just twice silver's surface energy. The other structures are unchecked, as are films of Sb, Bi and compounds.", "properties": {"work of adhesion": {"bar": "missed, with an error in a change of 1.30 J/m² where at most 0.45 was allowed, on 4 independent changes where 8 were needed", "least_change_taken_as_resolved": "1.5 J/m²"}}}, "known_limit": "The work to part is the strained film's, while the metal's surface energy is the unstrained one. The contact angle, the cap on the work of adhesion and any interface energy therefore mix the two, and may be biased where the strain changes the film's area by over 5%, as it does in this cell. The size of that bias wasn't calculated.", "warnings": ["This face's ending names its highest atoms, or an ionic crystal's highest cation, which needn't make up its whole outer plane."], "work_of_adhesion_J_per_m2": 4.6, "work_to_part_J_per_m2": 4.6, "work_to_part_before_sides_relax_J_per_m2": 5.25, "work_to_part_by_PET_MAD_J_per_m2": 4.21, "given_back_as_sides_relax_J_per_m2": {"film": 0.22, "ceramic": 0.43}, "contact_angle_degrees": 69, "metal_surface_energy_J_per_m2": 3.37, "ceramic_surface_energy_mean_of_both_faces_J_per_m2": 2.78, "first_layer_above_highest_ceramic_atom_angstrom": 2.28, "first_layer_to_nearest_ceramic_atom": {"Mo–Ta": {"least_angstrom": 2.57, "mean_angstrom": 2.79, "film_atoms": 16, "film_atoms_near_the_least": 13, "near_means_within_angstrom": 0.35}, "Mo–N": {"least_angstrom": 2.25, "mean_angstrom": 3.29, "film_atoms": 16, "film_atoms_near_the_least": 2, "near_means_within_angstrom": 0.35}}, "in_the_top_angstrom_of_a_cell_of_the_bare_face": "2 N and 6 Ta", "area_angstrom2": 102.1, "film_principal_strains": [-0.0199, -0.0681], "angle_as_laid_between_film_shortest_in_plane_bond_and_face_shortest_repeat_degrees": 9.6, "k_mesh": [4, 2, 1], "crystals": ["Ta₂N is indexed in P-31m, with a = 5.279 Å, c = 4.921 Å, as DFT relaxed it. It started from the Materials Project's entry mp-1079438, which PET-MAD relaxed first."], "structure_relaxed_by_PET_MAD": {"cell_angstrom": [[7.217, 0.0, 0.0], [-2.849, 14.149, 0.0], [0.0, 0.0, 28.315]], "elements": ["Ta", "Ta", "Ta", "Ta", "Ta", "Ta", "N", "N", "N", "N", "Ta", "Ta", "Ta", "Ta", "Ta", "Ta", "N", "N", "Ta", "Ta", "Ta", "Ta", "Ta", "Ta", "N", "N", "N", "N", "Ta", "Ta", "Ta", "Ta", "Ta", "Ta", "N", "N", "Ta", "Ta", "Ta", "Ta", "Ta", "Ta", "N", "N", "N", "N", "Ta", "Ta", "Ta", "Ta", "Ta", "Ta", "N", "N", "Ta", "Ta", "Ta", "Ta", "Ta", "Ta", "N", "N", "N", "N", "Ta", "Ta", "Ta", "Ta", "Ta", "Ta", "N", "N", "Mo", "Mo", "Mo", "Mo", "Mo", "Mo", "Mo", "Mo", "Mo", "Mo", "Mo", "Mo", "Mo", "Mo", "Mo", "Mo", "Mo", "Mo", "Mo", "Mo", "Mo", "Mo", "Mo", "Mo", "Mo", "Mo", "Mo", "Mo", "Mo", "Mo", "Mo", "Mo", "Mo", "Mo", "Mo", "Mo", "Mo", "Mo", "Mo", "Mo", "Mo", "Mo", "Mo", "Mo", "Mo", "Mo", "Mo", "Mo", "Mo", "Mo", "Mo", "Mo", "Mo", "Mo", "Mo", "Mo", "Mo", "Mo", "Mo", "Mo", "Mo", "Mo", "Mo", "Mo"], "positions_angstrom": [[-0.996, 12.545, 13.613], [0.636, 5.557, 13.587], [4.243, 10.296, 13.632], [5.951, 3.239, 13.647], [2.384, 7.958, 13.586], [3.816, 0.714, 13.589], [4.128, 12.367, 13.318], [5.693, 5.304, 13.488], [0.329, 7.62, 13.468], [1.751, 0.478, 13.337], [-0.106, 9.689, 13.394], [1.579, 2.633, 13.448], [1.997, 12.165, 13.442], [3.552, 5.075, 13.32], [5.391, 7.395, 13.294], [6.849, 0.315, 13.37], [3.911, 8.63, 12.316], [5.363, 1.585, 12.384], [2.376, 9.85, 11.334], [3.861, 2.775, 11.348], [4.293, 12.194, 11.242], [5.77, 5.139, 11.285], [0.461, 7.51, 11.267], [1.911, 0.433, 11.249], [0.241, 9.643, 11.198], [1.722, 2.562, 11.202], [2.158, 11.988, 11.215], [3.64, 4.907, 11.158], [2.014, 14.136, 10.979], [3.412, 7.044, 10.955], [-1.89, 9.402, 10.952], [-0.417, 2.313, 10.974], [0.066, 11.754, 10.986], [1.515, 4.663, 10.978], [-1.411, 12.966, 9.948], [0.028, 5.895, 9.958], [5.746, 7.113, 8.975], [7.17, 0.038, 8.975], [0.46, 9.472, 8.974], [1.884, 2.397, 8.974], [2.39, 11.829, 8.974], [3.814, 4.754, 8.974], [2.184, 13.968, 8.788], [3.608, 6.893, 8.788], [-1.678, 9.251, 8.788], [-0.253, 2.177, 8.788], [-1.838, 11.378, 8.619], [-0.414, 4.303, 8.619], [0.067, 13.706, 8.619], [1.492, 6.631, 8.619], [3.411, 9.024, 8.574], [4.836, 1.95, 8.574], [1.892, 10.266, 7.622], [3.317, 3.191, 7.622], [0.38, 11.506, 6.736], [1.805, 4.431, 6.736], [2.372, 13.814, 6.606], [3.796, 6.739, 6.606], [-1.487, 9.098, 6.606], [-0.062, 2.023, 6.606], [-1.685, 11.241, 6.297], [-0.261, 4.166, 6.297], [0.232, 13.583, 6.298], [1.656, 6.509, 6.298], [1.37, 8.58, 6.499], [2.795, 1.505, 6.499], [3.445, 11.113, 6.504], [4.869, 4.039, 6.504], [-1.95, 13.413, 6.347], [-0.525, 6.339, 6.347], [5.266, 7.505, 5.5], [6.69, 0.43, 5.5], [7.219, 18.024, 15.83], [7.322, 15.425, 16.1], [7.588, 12.867, 16.002], [7.694, 10.246, 15.95], [7.616, 7.517, 15.762], [4.81, 18.782, 16.04], [4.849, 16.185, 16.004], [5.096, 13.62, 16.142], [5.286, 11.021, 16.05], [5.228, 8.394, 15.886], [2.453, 19.756, 15.726], [2.397, 17.064, 16.107], [2.643, 14.443, 15.907], [10.06, 11.862, 16.078], [10.059, 9.252, 15.968], [7.209, 20.66, 15.859], [8.49, 18.965, 18.211], [8.564, 16.288, 18.314], [8.681, 13.629, 18.298], [8.772, 10.964, 18.282], [8.832, 8.296, 18.212], [6.062, 19.828, 18.223], [6.144, 17.184, 18.3], [6.23, 14.516, 18.338], [6.349, 11.843, 18.326], [6.427, 9.176, 18.245], [3.625, 20.708, 18.158], [3.7, 18.064, 18.288], [3.79, 15.397, 18.326], [3.902, 12.739, 18.327], [3.99, 10.056, 18.293], [4.061, 7.42, 18.218], [7.329, 18.046, 20.592], [7.412, 15.393, 20.592], [7.495, 12.74, 20.592], [7.578, 10.087, 20.592], [7.661, 7.434, 20.592], [4.896, 18.93, 20.592], [4.979, 16.277, 20.592], [5.062, 13.624, 20.592], [5.145, 10.971, 20.592], [5.228, 8.318, 20.592], [2.462, 19.814, 20.592], [2.546, 17.161, 20.592], [2.629, 14.508, 20.592], [9.928, 11.855, 20.592], [10.012, 9.202, 20.592], [7.246, 20.699, 20.592], [8.504, 18.93, 22.815], [8.587, 16.277, 22.815], [8.67, 13.624, 22.815], [8.753, 10.971, 22.815], [8.836, 8.318, 22.815], [6.071, 19.814, 22.815], [6.154, 17.161, 22.815], [6.237, 14.508, 22.815], [6.32, 11.855, 22.815], [6.403, 9.202, 22.815], [3.638, 20.699, 22.815], [3.721, 18.046, 22.815], [3.804, 15.393, 22.815], [3.887, 12.74, 22.815], [3.97, 10.086, 22.815], [4.053, 7.434, 22.815]]}, "structure_relaxed_by_DFT": {"cell_angstrom": [[7.217, 0.0, 0.0], [-2.849, 14.149, 0.0], [0.0, 0.0, 28.315]], "elements": ["Ta", "Ta", "Ta", "Ta", "Ta", "Ta", "N", "N", "N", "N", "Ta", "Ta", "Ta", "Ta", "Ta", "Ta", "N", "N", "Ta", "Ta", "Ta", "Ta", "Ta", "Ta", "N", "N", "N", "N", "Ta", "Ta", "Ta", "Ta", "Ta", "Ta", "N", "N", "Ta", "Ta", "Ta", "Ta", "Ta", "Ta", "N", "N", "N", "N", "Ta", "Ta", "Ta", "Ta", "Ta", "Ta", "N", "N", "Ta", "Ta", "Ta", "Ta", "Ta", "Ta", "N", "N", "N", "N", "Ta", "Ta", "Ta", "Ta", "Ta", "Ta", "N", "N", "Mo", "Mo", "Mo", "Mo", "Mo", "Mo", "Mo", "Mo", "Mo", "Mo", "Mo", "Mo", "Mo", "Mo", "Mo", "Mo", "Mo", "Mo", "Mo", "Mo", "Mo", "Mo", "Mo", "Mo", "Mo", "Mo", "Mo", "Mo", "Mo", "Mo", "Mo", "Mo", "Mo", "Mo", "Mo", "Mo", "Mo", "Mo", "Mo", "Mo", "Mo", "Mo", "Mo", "Mo", "Mo", "Mo", "Mo", "Mo", "Mo", "Mo", "Mo", "Mo", "Mo", "Mo", "Mo", "Mo", "Mo", "Mo", "Mo", "Mo", "Mo", "Mo", "Mo", "Mo"], "positions_angstrom": [[-1.001, 12.543, 13.54], [0.604, 5.571, 13.521], [4.207, 10.284, 13.645], [5.948, 3.248, 13.609], [2.352, 7.978, 13.591], [3.823, 0.715, 13.579], [4.11, 12.38, 13.321], [5.647, 5.316, 13.473], [0.271, 7.63, 13.464], [1.75, 0.521, 13.329], [-0.12, 9.701, 13.359], [1.579, 2.669, 13.394], [2.0, 12.209, 13.374], [3.504, 5.08, 13.279], [5.351, 7.397, 13.287], [6.852, 0.346, 13.322], [3.884, 8.628, 12.305], [5.358, 1.592, 12.356], [2.364, 9.862, 11.314], [3.86, 2.783, 11.313], [4.301, 12.192, 11.243], [5.766, 5.152, 11.269], [0.455, 7.516, 11.259], [1.91, 0.429, 11.24], [0.234, 9.651, 11.177], [1.727, 2.57, 11.17], [2.152, 11.993, 11.179], [3.631, 4.913, 11.14], [1.984, 14.147, 10.966], [3.374, 7.055, 10.946], [-1.911, 9.427, 10.954], [-0.42, 2.342, 10.96], [0.053, 11.76, 10.951], [1.51, 4.672, 10.94], [-1.413, 12.967, 9.939], [0.029, 5.894, 9.956], [5.746, 7.113, 8.975], [7.17, 0.038, 8.975], [0.46, 9.472, 8.974], [1.884, 2.397, 8.974], [2.39, 11.829, 8.974], [3.814, 4.754, 8.974], [2.184, 13.968, 8.788], [3.608, 6.893, 8.788], [-1.678, 9.251, 8.788], [-0.253, 2.177, 8.788], [-1.838, 11.378, 8.619], [-0.414, 4.303, 8.619], [0.067, 13.706, 8.619], [1.492, 6.631, 8.619], [3.411, 9.024, 8.574], [4.836, 1.95, 8.574], [1.892, 10.266, 7.622], [3.317, 3.191, 7.622], [0.38, 11.506, 6.736], [1.805, 4.431, 6.736], [2.372, 13.814, 6.606], [3.796, 6.739, 6.606], [-1.487, 9.098, 6.606], [-0.062, 2.023, 6.606], [-1.685, 11.241, 6.297], [-0.261, 4.166, 6.297], [0.232, 13.583, 6.298], [1.656, 6.509, 6.298], [1.37, 8.58, 6.499], [2.795, 1.505, 6.499], [3.445, 11.113, 6.504], [4.869, 4.039, 6.504], [-1.95, 13.413, 6.347], [-0.525, 6.339, 6.347], [5.266, 7.505, 5.5], [6.69, 0.43, 5.5], [7.251, 17.988, 15.757], [7.35, 15.403, 16.074], [7.601, 12.811, 15.913], [7.755, 10.188, 15.913], [7.666, 7.463, 15.789], [4.829, 18.755, 15.993], [4.877, 16.156, 15.969], [5.12, 13.594, 16.054], [5.336, 10.989, 16.01], [5.287, 8.351, 15.892], [2.486, 19.729, 15.688], [2.432, 17.015, 16.061], [2.668, 14.382, 15.863], [10.081, 11.811, 16.04], [10.126, 9.21, 15.953], [7.243, 20.62, 15.825], [8.519, 18.914, 18.169], [8.592, 16.243, 18.281], [8.709, 13.59, 18.262], [8.802, 10.929, 18.248], [8.867, 8.26, 18.194], [6.097, 19.786, 18.183], [6.172, 17.151, 18.265], [6.255, 14.471, 18.292], [6.388, 11.811, 18.287], [6.454, 9.15, 18.219], [3.655, 20.66, 18.156], [3.731, 18.024, 18.249], [3.814, 15.358, 18.285], [3.937, 12.7, 18.279], [4.02, 10.028, 18.27], [4.094, 7.386, 18.192], [7.359, 18.011, 20.556], [7.442, 15.358, 20.556], [7.525, 12.705, 20.556], [7.608, 10.052, 20.556], [7.692, 7.399, 20.556], [4.926, 18.895, 20.556], [5.009, 16.242, 20.556], [5.092, 13.589, 20.556], [5.175, 10.936, 20.556], [5.258, 8.283, 20.556], [2.493, 19.779, 20.556], [2.576, 17.126, 20.556], [2.659, 14.473, 20.556], [9.959, 11.82, 20.556], [10.042, 9.167, 20.556], [7.276, 20.664, 20.556], [8.534, 18.895, 22.779], [8.617, 16.242, 22.779], [8.7, 13.589, 22.779], [8.784, 10.936, 22.779], [8.867, 8.283, 22.779], [6.101, 19.779, 22.779], [6.184, 17.126, 22.779], [6.267, 14.473, 22.779], [6.35, 11.82, 22.779], [6.433, 9.167, 22.779], [3.668, 20.664, 22.779], [3.751, 18.011, 22.779], [3.834, 15.358, 22.779], [3.917, 12.705, 22.779], [4.0, 10.052, 22.779], [4.083, 7.399, 22.779]]}, "run_times": ["search of a film's placings with PET-MAD (136 atoms): 90 s on 16 vCPUs (Intel Xeon).", "r²SCAN+rVV10 relaxation of a slab, 5 runs (64 to 136 atoms): 24 to 485 s each on 16 vCPUs (AMD EPYC, Intel Xeon)."]}